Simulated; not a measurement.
{"formula": "NaFeW2O8", "space_group": "P2/c", "property": "magnetic ground state among collinear orders", "method": {"name": "r²SCAN+U (U = 2.5 eV on Fe and 3 eV on W)", "program": "dft", "known_error": "On oxides and halides with a U in our tests, it told rightly whether a magnet has a net moment or is an antiferromagnet in 158 of 184, missed measured ordered moments by 0.3 μB on average, and gave an order to 10 of 11 that really have none. Its competing phases and elements may have used one too. Put on one zero, their energies agreed within 0.13 meV per atom in nine of ten, but about one magnetic run in fifty ended in another state."}, "notes": ["The moments are spins alone, and a site's is that within a sphere whose radius is about 0.4 of its atom's shortest bond.", "A label such as O3 counts that element's sites, in the structure's order.", "The values with spin–orbit coupling rest on a further run, with no atom moved and the spins started along c. All the others leave it out.", "In our tests on oxides, the gap in r²SCAN with a U missed measured ones by 0.5 eV on average, and was about as often too wide as too narrow."], "caution": "Some of these results are doubtful; see the notes after them.", "structure": {"cell": {"a": 9.878, "b": 5.762, "c": 4.961, "beta": 90.47}, "sites": [["Na", "2e", 0, 0.1913, 0.25], ["Fe", "2f", 0.5, 0.1686, 0.25], ["W", "4g", 0.262, 0.3165, 0.7415], ["O", "4g", 0.145, 0.1206, 0.6184], ["O", "4g", 0.17, 0.4113, 0.0496], ["O", "4g", 0.3744, 0.3763, 0.4274], ["O", "4g", 0.3902, 0.1247, 0.908]], "relaxed_in": "r²SCAN+U (U = 2.5 eV on Fe and 3 eV on W)", "starting_structure": "a calculated one from the Materials Project"}, "values": {"magnetic_order": "antiferromagnetic", "kind_of_order_is_decided_in_this_method": true, "net_moment_μB_per_formula_unit": 0.0, "site_moments_μB": {"Fe": [3.96, -3.96], "O3": [0.11, -0.11], "O4": [0.12, -0.12, 0.03, -0.03]}, "with_spin_orbit": {"sizes_of_spin_moments_μB": {"Fe": 3.96}}, "without_it_on_the_same_k_points": {"sizes_of_spin_moments_μB": {"Fe": 3.96}}, "list_of_orders": [{"order": "the ground state's order (spins opposed in half of the Fe–Fe pairs at 3.15 Å, all at 5.76 Å and all at 9.88 Å)", "energy_meV_per_magnetic_atom": -1.3}, {"order": "spins opposed in half of the Fe–Fe pairs at 3.15 Å, all at 5.76 Å and none at 9.88 Å", "energy_meV_per_magnetic_atom": -1.3}, {"order": "spins opposed in half of the Fe–Fe pairs at 3.15 Å, none at 5.76 Å and all at 9.88 Å", "energy_meV_per_magnetic_atom": -1.3}, {"order": "spins opposed in half of the Fe–Fe pairs at 3.15 Å, none at 5.76 Å and none at 9.88 Å", "energy_meV_per_magnetic_atom": -1.3}, {"order": "parallel spins", "energy_meV_per_magnetic_atom": 0}, {"order": "spins opposed in all of the Fe–Fe pairs at 3.15 Å, all at 5.76 Å and all at 9.88 Å", "energy_meV_per_magnetic_atom": 4.8}]}, "ground_state": {"method": "r²SCAN+U", "program": "dft", "energy_above_hull_meV_per_atom": 0}, "notes_on_the_results": {"notes": ["By their coarse meshes of k-points, the list's energies can be several meV off.", "Spins are opposed in half of the Fe–Fe pairs at 3.15 Å and in half at 4.55 Å. The spins form alternating (1 1 −1) layers, 3.5 Å apart.", "This is the lowest state found from 13 collinear starts. The list's distances and energies, per Fe, are from rougher runs with fewer k-points, on the structure relaxed from parallel spins. With the full k-points, and relaxed only where that promised a gain, this state lies 1.3 meV per Fe below parallel spins. Relaxing this order promised next to no gain, so its structure is the one to which the parallel start relaxed. The list leaves out further states, from 0.0 up."]}}